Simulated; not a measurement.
{"formula": "NbP2S6", "space_group": "P1", "property": "band gap and magnetic moments under pressure", "method": {"name": "r²SCAN+rVV10, from cells of slightly less and more volume with the shape and atoms relaxed, at 0 K", "program": "dft", "known_error": "In our tests of r²SCAN on nine mostly stiff crystals without moments, the gap's dE/d ln V was on average 1.0 eV from the measured one and its dE/dP 7 meV per GPa, though a soft crystal's error per GPa can be many times that, and those tests say nothing of a magnet's slopes."}, "notes": ["Its molecules, chains or layers are only weakly bound to one another, so the modulus, and any slope per GPa, is rough.", "The remaining notes are on the crystal's structure and ground state.", "Without a U, the gap in r²SCAN+rVV10 of a compound with moments on an open d shell can be several times too narrow.", "r²SCAN+rVV10 can choose the wrong magnetic order, or give one to a crystal that really has none."], "caution": "Some of these results are doubtful; see the notes after them.", "values": {"gap_slope_with_pressure_meV_per_GPa": -48.5, "gap_slope_with_log_volume_eV": 0.98, "least_direct_gap_slope_with_log_volume_eV": 0.27, "log_moment_slope_with_log_volume": 0.22, "hydrostatic_bulk_modulus_GPa": 20.2}, "structure": {"cell": {"a": 5.988, "b": 6.06, "c": 7.207, "alpha": 65.69, "beta": 65.79, "gamma": 60.43}, "sites": [["Nb", "1a", 0, 0, 0], ["P", "1a", 0.6274, 0.5848, 0.1709], ["P", "1a", 0.7315, 0.6981, 0.8272], ["S", "1a", 0.0767, 0.3885, 0.7439], ["S", "1a", 0.2592, 0.868, 0.252], ["S", "1a", 0.4226, 0.7434, 0.7506], ["S", "1a", 0.6164, 0.2216, 0.2549], ["S", "1a", 0.7933, 0.033, 0.7456], ["S", "1a", 0.9172, 0.5774, 0.2479]], "relaxed_in": "r²SCAN+rVV10", "starting_structure": "a calculated one from the Alexandria database"}, "ground_state": {"method": "r²SCAN+rVV10", "program": "dft", "energy_above_hull_meV_per_atom": 39, "band_gap_eV": 0.49, "magnetic_order": "ferromagnetic", "kind_of_order_is_decided_in_this_method": false}, "notes_on_the_results": {"notes": ["With 2% less and more volume (steps of 0.02 in ln V), and the shape and atoms relaxed, in the same magnetic order, the pressure changes by +0.44 and −0.37 GPa, which is a bulk modulus of 20.2 GPa. Each 1% of volume changes a by 0.20%, b by 0.17% and c by 0.52%, and the angles too.", "The r²SCAN+rVV10 gap changes by −20 meV when squeezed and by +19 meV when stretched, so dE/d ln V is 0.98 eV and dE/dP is −48.5 meV per GPa.", "The least direct gap changes by −5 meV when squeezed and by +6 meV when stretched, so its dE/d ln V is 0.27 eV and its dE/dP is −13.5 meV per GPa.", "The integral of the spin density's size, which is 0.13 μB per atom, changes by −0.44% when squeezed and by +0.43% when stretched, so d ln m/d ln V is 0.22. The net moment doesn't change.", "A slope of under 1 eV in the volume is within the method's error, so even its sign is unsure.", "The remaining notes are on the crystal's structure and ground state.", "The crystal's relaxation began in space group R3 with 9 atoms in the primitive cell, and didn't keep that symmetry.", "The magnetic order is undecided, since the lowest states are too close to rank with confidence."]}, "run_times": {"this_property": ["r²SCAN+rVV10 relaxation in a fixed cell, 11 runs (9 atoms, 210 k-points, spin-polarised): from 21 s (1 step) to 71 s (6 steps) on 16 vCPUs (AMD EPYC), summing to 8.5 min.", "r²SCAN+rVV10 single point with band energies, 3 runs (9 atoms, 210 k-points, bands at 103 k-points, spin-polarised): 13 to 20 s each on 16 vCPUs (AMD EPYC), summing to 52 s.", "Together these used 2.5 vCPU-hours."]}}